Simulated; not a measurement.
{"formula": "CuS", "space_group": "P6_3/mmc", "property": "the optical frequencies, with the atoms that move in each", "method": {"name": "lattice dynamics at Γ, starting from the crystal as relaxed in r²SCAN+D4", "program": "our DFT code", "run_in": "r²SCAN+D4", "as_run": ["Our DFT code calculated the vibrations at Γ from displacements in r²SCAN+D4, for the relaxed crystal."], "in_general": "The harmonic frequencies at the zone centre of the primitive cell are calculated in the ground state's own method and magnetic order, for a metal or an insulator. They leave out the longitudinal shift, anharmonicity and the rest of the zone, so they can't show that a crystal is stable. Against 15 or more crystals' measurements, r²SCAN's and HSE06's highest frequency was typically 2 or 3% off, more if soft. Our DFT code gives the force constants, or VASP the forces on displaced atoms, from which our own scripts take them. The scripts impose the crystal's symmetry and the acoustic sum rule, and find the modes."}, "notes": ["Our DFT code calculated the vibrations at Γ from displacements in r²SCAN+D4, for the relaxed crystal."], "caution": "Some of these results are doubtful; see the notes after them.", "structure": {"cell": {"a": 3.755, "c": 16.252}, "sites": [["Cu", "2c", "1/3", "2/3", 0.25], ["Cu", "4f", "1/3", "2/3", 0.6071], ["S", "2d", "1/3", "2/3", 0.75], ["S", "4e", 0, 0, 0.0645]], "relaxed_in": "r²SCAN+D4", "starting_structure": "a measured one from the Crystallography Open Database"}, "values": {"lowest_optical_vibration_at_Γ_in_cm⁻¹": -16, "highest_vibration_at_Γ_without_the_longitudinal_shift_in_cm⁻¹": 458}, "notes_on_the_results": {"notes": ["Optical vibrations at Γ in cm⁻¹, each with the element that has the largest share of its kinetic energy: 16i (×2, 68% Cu), 8i (×2, 69% Cu), 27 (92% Cu), 27 (×2, 68% Cu), 28 (99% Cu), 64 (×2, 77% Cu), 66 (×2, 77% Cu), 108 (87% Cu), 118 (76% Cu), 152 (100% Cu), 203 (64% S), 217 (76% S), 248 (×2, 68% S), 248 (×2, 68% S), 268 (×2, 77% S), 269 (×2, 78% S), 278 (86% S), 289 (94% S), 366 (×2, 67% S), 367 (×2, 67% S), 455 (100% S), 458 (100% S).", "The lowest frequency is too near zero to tell whether the crystal would distort, since for such a vibration a real one under 39 cm⁻¹ can't be told from an imaginary one.", "By site, the lowest vibration's kinetic energy is 63% Cu1 and 31% S1.", "With an imaginary vibration, no element's frequency in step with its copies is given, nor the root mean square of all."], "on_the_method": {"caveats": ["The lowest frequency is too near zero to tell whether the crystal would distort, since for such a vibration a real one under 39 cm⁻¹ can't be told from an imaginary one."]}}, "run_times": {"this_calculation": ["Our DFT code, r²SCAN+D4 finite-difference Γ-point phonons with their ground state (12 atoms, 507 k-points): 2.0 min on 16 vCPUs (AMD EPYC)."]}}